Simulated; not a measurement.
{"series": "On fluorides and fluorinated surfaces, a metal atom takes 3 Br in exchange for the surface's halide", "what_changes": "the surface", "about": "These values are gathered from the members' own records, and the series may have further members that aren't given here. A pair of members is compared in the methods that have both. The methods disagree on it if two put it in opposite orders, each by more than any stated margin, and it's otherwise too close to tell if one is within that margin. Signs are counted likewise. A percentage is null where the mean size is within the margin. Agreement between methods doesn't show that they're right.", "quantities": [{"quantity": "the energy to take up the last ligand from its acid, in eV", "methods_and_checks": ["A model of a step in thermal atomic layer etching. Materials and reagents are varied systematically, so this pair needn't be a known or workable etch. Each value is the energy of its equation's right side less the left, so a large positive one is a very unfavourable step. What isn't in square brackets is a gas. Each gas is the one written molecule, though some would condense or form dimers, as those of Al and Ga do strongly. Plane-wave PAW DFT, with no zero-point terms. Learned potentials proposed the structures, r²SCAN+rVV10 converged them, and any other method is a single point on those. RPBE has no dispersion term, so can put a state that dispersion binds, as it does a large adsorbed molecule, far too high. This sort missed our check against the temperatures at which chlorosilanes and TiCl₄ begin to etch fluoride powders, which tests only an order. Over 17 cases, the energy of an atom's whole removal from one flat face in r²SCAN+rVV10 put 28 of 38 like pairs (74%) in the measured order, where the mark was 75% and chance gives 50%. Those cases rest on seven slabs, and no other ligand or sort of surface was tested. With two or more ligands on the atom, one search alone can miss a far lower form. "], "members": [{"member": "GaF₃(01-12) at its fivefold site", "note": "[Ga with 2 Br] + HBr → [Ga with 3 Br] + HF. With 3 Br, the Ga atom has moved 3.5 Å from its site, and is already partly removed. By a learned potential, the surface with 3 Br on its Ga atom and 3 F fewer is metastable by about 1.6 eV.", "r²SCAN+rVV10": 0.77, "HSE06-D3(BJ)": 0.4, "rev-vdW-DF2": 0.42, "RPBE": -0.27, "ωB97M-V": 0.69}, {"member": "GaF₃(01-12) at its sixfold site", "note": "[Ga with 2 Br] + HBr → [Ga with 3 Br] + HF. By a learned potential, the surface with 3 Br on its Ga atom and 3 F fewer is metastable by about 1.0 eV.", "r²SCAN+rVV10": 0.72, "HSE06-D3(BJ)": 0.58, "rev-vdW-DF2": 0.53, "RPBE": 0.63}, {"member": "GaF₃(01-12) with one added GaF₃ unit", "note": "[Ga with 2 Br] + HBr → [Ga with 3 Br] + HF.", "r²SCAN+rVV10": -0.15, "HSE06-D3(BJ)": -0.34, "rev-vdW-DF2": -0.24, "RPBE": -0.09}, {"member": "GaN(0001), with three F for every four top Ga atoms", "note": "[Ga with 2 Br] + HBr → [Ga with 3 Br] + HF. With 2 Br, a ligand is mainly bonded to a neighbouring Ga atom. With 3 Br, 1 of the surface's own F has gone to a new site, and that state's energy includes this, on which the methods can differ much. With 3 Br, a ligand is mainly bonded to a neighbouring Ga atom. Its own record lists a doubt.", "r²SCAN+rVV10": -0.49, "HSE06-D3(BJ)": -0.76, "rev-vdW-DF2": -0.49, "RPBE": -0.27, "ωB97M-V": -0.54}, {"member": "HfF₄(100)", "note": "[Hf with 2 Br] + HBr → [Hf with 3 Br] + HF. With 3 Br, a ligand is mainly bonded to a neighbouring Hf atom. By a learned potential, the surface with 3 Br on its Hf atom and 3 F fewer is metastable by about 0.6 eV.", "HSE06-D3(BJ)": 0.5, "RPBE": 0.92, "ωB97M-V": 0.63}, {"member": "HfF₄(100) with one added HfF₄ unit", "note": "[Hf with 2 Br] + HBr → [Hf with 3 Br] + HF. It starts from a rebuilt surface, 0.09 eV below the prepared one in r²SCAN+rVV10, in which the Hf atom has 6 F as neighbours. HSE06-D3(BJ), rev-vdW-DF2 and above all RPBE put the prepared surface below the rebuilt one, which shifts their values wherever only one side is rebuilt.", "r²SCAN+rVV10": 0.3, "HSE06-D3(BJ)": 0.15, "rev-vdW-DF2": 0.31, "RPBE": 0.41, "ωB97M-V": 0.28}, {"member": "InF₃(01-12)", "note": "[In with 2 Br] + HBr → [In with 3 Br] + HF. With 3 Br, 1 Br lies under the surface, and no way there was calculated. So that state's energy isn't that of binding on top. By a learned potential, the surface with 3 Br on its In atom and 3 F fewer is metastable by about 0.5 eV.", "r²SCAN+rVV10": 0.02, "rev-vdW-DF2": -0.03, "RPBE": 0.18, "ωB97M-V": -0.03}, {"member": "LaF₃(0001)", "note": "[La with 2 Br] + HBr → [La with 3 Br] + HF.", "r²SCAN+rVV10": -0.18, "HSE06-D3(BJ)": -0.38, "rev-vdW-DF2": -0.09, "RPBE": 0.15, "ωB97M-V": -0.22}, {"member": "ScF₃(100) at its fivefold site", "note": "[Sc with 2 Br] + HBr → [Sc with 3 Br] + HF. By a learned potential, the surface with 3 Br on its Sc atom and 3 F fewer is metastable by about 0.6 eV. Its own record lists a doubt.", "r²SCAN+rVV10": 0.58, "HSE06-D3(BJ)": 0.57, "rev-vdW-DF2": 0.72, "RPBE": 1.12, "ωB97M-V": 0.57}, {"member": "ScF₃(100) at its sixfold site", "note": "[Sc with 2 Br] + HBr → [Sc with 3 Br] + HF. By a learned potential, the surface with 3 Br on its Sc atom and 3 F fewer is metastable by about 0.7 eV. Its own record lists a doubt.", "r²SCAN+rVV10": 0.65, "rev-vdW-DF2": 0.82, "RPBE": 1.28}, {"member": "SnF₄(001)", "note": "[Sn with 2 Br] + HBr → [Sn with 3 Br] + HF. By a learned potential, the surface with 2 Br on its Sn atom and 2 F fewer is metastable by about 0.9 eV.", "r²SCAN+rVV10": 0.35, "rev-vdW-DF2": 0.06, "RPBE": -0.12, "ωB97M-V": 0.4}, {"member": "YF₃(010)", "note": "[Y with 2 Br] + HBr → [Y with 3 Br] + HF. With 2 Br, a ligand is mainly bonded to a neighbouring Y atom. With 3 Br, a ligand is mainly bonded to a neighbouring Y atom.", "r²SCAN+rVV10": 0.12, "HSE06-D3(BJ)": -0.06, "rev-vdW-DF2": 0.19, "RPBE": 0.42, "ωB97M-V": 0.06}, {"member": "amorphous AlF₃", "note": "[Al with 2 Br] + HBr → [Al with 3 Br] + HF. By a learned potential, the surface with 3 Br on its Al atom and 3 F fewer is metastable by about 0.8 eV. Its own record lists a doubt.", "r²SCAN+rVV10": 1.18, "HSE06-D3(BJ)": 0.94, "rev-vdW-DF2": 1.12, "RPBE": 1.27, "ωB97M-V": 1.11}, {"member": "amorphous AlOF", "note": "No reliable value was found."}, {"member": "amorphous Al₂O₃ with 7.2 F per nm²", "note": "[Al with 2 Br] + HBr → [Al with 3 Br] + HF. With 3 Br, the Al atom has moved 2.4 Å from its site. By DFT, the surface with 3 Br on its Al atom and 3 F fewer is metastable by about 0.6 eV. The whole face can rebuild to a lower form. Its own record lists a doubt.", "r²SCAN+rVV10": 0.9, "HSE06-D3(BJ)": 0.73, "rev-vdW-DF2": 0.83, "RPBE": 0.92, "ωB97M-V": 0.76}, {"member": "amorphous HfF₄", "note": "[Hf with 2 Br] + HBr → [Hf with 3 Br] + HF. By a learned potential, the surface with 3 Br on its Hf atom and 3 F fewer is metastable by about 0.3 eV. Its own record lists a doubt.", "r²SCAN+rVV10": 0.46, "HSE06-D3(BJ)": 0.29, "rev-vdW-DF2": 0.45, "RPBE": 0.63, "ωB97M-V": 0.44}, {"member": "amorphous HfOF₂", "note": "[Hf with 2 Br] + HBr → [Hf with 3 Br] + HF. It starts from a rebuilt surface, 0.24 eV below the prepared one in r²SCAN+rVV10, in which the Hf atom has moved 2.1 Å and has 6 F and 1 O as neighbours. With 2 Br, 1 of the surface's own F has gone to a new site, and that state's energy includes this, on which the methods can differ much. With 3 Br, 1 of the surface's own F has gone to a new site, and that state's energy includes this, on which the methods can differ much. By a learned potential, the surface with 3 Br on its Hf atom and 3 F fewer is metastable by about 0.2 eV. Its own record lists a doubt.", "r²SCAN+rVV10": 0.39, "HSE06-D3(BJ)": 0.24, "rev-vdW-DF2": 0.44, "RPBE": 0.79, "ωB97M-V": 0.36}, {"member": "amorphous HfO₂ with 6.7 F per nm²", "note": "[Hf with 2 Br] + HBr → [Hf with 3 Br] + HF. It starts from a rebuilt surface, 0.21 eV below the prepared one in r²SCAN+rVV10, in which the Hf atom has 5 F and 1 O as neighbours. An O and an F beside that atom have traded sites. By a learned potential, the surface with 3 Br on its Hf atom and 3 F fewer is metastable by about 0.2 eV. The whole face can rebuild to a lower form. Its own record lists a doubt.", "r²SCAN+rVV10": 0.26, "HSE06-D3(BJ)": 0.1, "rev-vdW-DF2": 0.28, "RPBE": 0.32, "ωB97M-V": 0.24}, {"member": "amorphous ZrF₄", "note": "[Zr with 2 Br] + HBr → [Zr with 3 Br] + HF. With 3 Br, the Zr atom has moved 2.6 Å from its site. By a learned potential, the surface with 3 Br on its Zr atom and 3 F fewer is metastable by about 0.3 eV. Its own record lists a doubt.", "r²SCAN+rVV10": 0.59, "HSE06-D3(BJ)": 0.42, "rev-vdW-DF2": 0.53}, {"member": "fluorinated bixbyite In₂O₃(111), with 3.4 F per nm²", "note": "[In with 2 Br] + HBr → [In with 3 Br] + HF. By a learned potential, the surface with 3 Br on its In atom and 3 F fewer is metastable by about 0.8 eV.", "r²SCAN+rVV10": -0.39, "HSE06-D3(BJ)": -0.68, "rev-vdW-DF2": -0.38, "RPBE": -0.15, "ωB97M-V": -0.45}, {"member": "fluorinated monoclinic HfO₂(-111), with 18.3 F per nm²", "note": "[Hf with 2 Br] + HBr → [Hf with 3 Br] + HF. It starts from a rebuilt surface, 1.19 eV below the prepared one in r²SCAN+rVV10, in which the Hf atom has already come out onto the surface, 6.3 Å from its site, and has 6 F as neighbours. An O and an F have also traded sites 8 Å from that atom, which gives 0.2 eV of that gain. The whole face can rebuild to a lower form. Its own record lists a doubt.", "r²SCAN+rVV10": 0.28, "HSE06-D3(BJ)": 0.13, "rev-vdW-DF2": 0.29, "RPBE": 0.38, "ωB97M-V": 0.27}, {"member": "fluorinated monoclinic ZrO₂(-111), with 18.0 F per nm²", "note": "[Zr with 2 Br] + HBr → [Zr with 3 Br] + HF. It starts from a rebuilt surface, 0.85 eV below the prepared one in r²SCAN+rVV10, in which the Zr atom has already come out onto the surface, 6.4 Å from its site, and has 6 F as neighbours. An O and an F have also traded sites 8 Å from that atom, which gives 0.2 eV of that gain. The whole face can rebuild to a lower form. Its own record lists a doubt.", "r²SCAN+rVV10": 0.24, "rev-vdW-DF2": 0.26, "RPBE": 0.35, "ωB97M-V": 0.27}, {"member": "fluorinated rutile SnO₂(110), with 9.3 F per nm²", "note": "One of its states wasn't found as a sound minimum, though it may have one."}, {"member": "fluorinated α-Al₂O₃(0001), with 10.2 F per nm²", "note": "[Al with 2 Br] + HBr → [Al with 3 Br] + HF. It starts from a rebuilt surface, 0.97 eV below the prepared one in r²SCAN+rVV10, in which the Al atom has moved 5.5 Å and has 3 F and 3 O as neighbours. With 3 Br, 1 of the surface's own F has gone to a new site, and that state's energy includes this, on which the methods can differ much. With 3 Br, a ligand is mainly bonded to a neighbouring Al atom. By a learned potential, the surface with 3 Br on its Al atom and 3 F fewer is metastable by about 0.3 eV. Its own record lists a doubt.", "HSE06-D3(BJ)": 0.44, "rev-vdW-DF2": 0.64, "RPBE": 0.69, "ωB97M-V": 0.63}, {"member": "fluorinated α-Al₂O₃(0001), with 15.3 F per nm²", "note": "[Al with 2 Br] + HBr → [Al with 3 Br] + HF. With 2 Br, 1 of the surface's own O has changed site. That state's energy includes this, on which the methods can differ much. With 2 Br, the Al atom has moved 2.7 Å from its site, and is already partly removed. With 3 Br, 1 of the surface's own O has changed site. That state's energy includes this, on which the methods can differ much. With 3 Br, the Al atom has moved 3.6 Å from its site, and is already partly removed. By a learned potential, the surface with 2 Br on its Al atom and 2 F fewer is metastable by about 0.3 eV. Its own record lists a doubt.", "r²SCAN+rVV10": 1.22, "HSE06-D3(BJ)": 0.94, "rev-vdW-DF2": 1.08, "RPBE": 0.86, "ωB97M-V": 1.17}, {"member": "fluorinated β-Ga₂O₃(010), with 11.6 F per nm²", "note": "[Ga with 2 Br] + HBr → [Ga with 3 Br] + HF. With 3 Br, the Ga atom has moved 5.2 Å from its site, and is already partly removed. By a learned potential, the surface with 3 Br on its Ga atom and 3 F fewer is metastable by about 0.8 eV. The whole face can rebuild to a lower form.", "r²SCAN+rVV10": 0.39, "HSE06-D3(BJ)": 0.01, "rev-vdW-DF2": 0.08, "ωB97M-V": 0.34}, {"member": "α-AlF₃(01-12) at its fivefold site", "note": "[Al with 2 Br] + HBr → [Al with 3 Br] + HF. With 3 Br, the Al atom has moved 2.8 Å from its site, and is already partly removed. By a learned potential, the surface with 3 Br on its Al atom and 3 F fewer is metastable by about 1.9 eV.", "r²SCAN+rVV10": 1.92, "HSE06-D3(BJ)": 1.49, "rev-vdW-DF2": 1.55, "ωB97M-V": 1.82}, {"member": "α-AlF₃(01-12) at its sixfold site", "note": "[Al with 2 Br] + HBr → [Al with 3 Br] + HF. With 3 Br, 1 Br lies under the surface, and no way there was calculated. So that state's energy isn't that of binding on top. By a learned potential, the surface with 3 Br on its Al atom and 3 F fewer is metastable by about 1.5 eV.", "r²SCAN+rVV10": 1.9, "HSE06-D3(BJ)": 1.53, "rev-vdW-DF2": 1.68, "RPBE": 1.52, "ωB97M-V": 1.75}, {"member": "α-AlF₃(01-12) with one added AlF₃ unit", "note": "[Al with 2 Br] + HBr → [Al with 3 Br] + HF. With 2 Br, the Al atom has moved 3.3 Å from its site. With 3 Br, the Al atom has moved 3.1 Å from its site. By a learned potential, the surface with 2 Br on its Al atom and 2 F fewer is metastable by about 0.3 eV.", "r²SCAN+rVV10": 0.53, "HSE06-D3(BJ)": 0.31, "rev-vdW-DF2": 0.49, "RPBE": 0.56}, {"member": "α-AlF₃(11-20)", "note": "[Al with 2 Br] + HBr → [Al with 3 Br] + HF. With 2 Br, a ligand is mainly bonded to a neighbouring Al atom. With 3 Br, a ligand is mainly bonded to a neighbouring Al atom. By a learned potential, the surface with 3 Br on its Al atom and 3 F fewer is metastable by about 0.9 eV.", "r²SCAN+rVV10": 0.65, "rev-vdW-DF2": 0.63, "RPBE": 0.76, "ωB97M-V": 0.58}, {"member": "β-ZrF₄(-111)", "note": "[Zr with 2 Br] + HBr → [Zr with 3 Br] + HF.", "r²SCAN+rVV10": 0.49, "HSE06-D3(BJ)": 0.3, "rev-vdW-DF2": 0.49, "ωB97M-V": 0.49}, {"member": "β-ZrF₄(100)", "note": "[Zr with 2 Br] + HBr → [Zr with 3 Br] + HF. By a learned potential, the surface with 3 Br on its Zr atom and 3 F fewer is metastable by about 0.6 eV.", "r²SCAN+rVV10": 0.64, "RPBE": 0.91, "ωB97M-V": 0.64}, {"member": "β-ZrF₄(100) with one added ZrF₄ unit", "note": "[Zr with 2 Br] + HBr → [Zr with 3 Br] + HF. It starts from a rebuilt surface, 0.06 eV below the prepared one in r²SCAN+rVV10, in which the Zr atom has 6 F as neighbours. HSE06-D3(BJ), rev-vdW-DF2 and above all RPBE put the prepared surface below the rebuilt one, which shifts their values wherever only one side is rebuilt. With 2 Br, 1 of the surface's own F has gone to a new site, and that state's energy includes this, on which the methods can differ much. By a learned potential, the surface with 3 Br on its Zr atom and 3 F fewer is metastable by about 0.2 eV.", "r²SCAN+rVV10": 0.37, "HSE06-D3(BJ)": 0.07, "rev-vdW-DF2": 0.24, "RPBE": -0.06, "ωB97M-V": 0.4}]}, {"quantity": "the energy for the atom to leave with its ligands, in eV", "methods_and_checks": ["A model of a step in thermal atomic layer etching. Materials and reagents are varied systematically, so this pair needn't be a known or workable etch. Each value is the energy of its equation's right side less the left, so a large positive one is a very unfavourable step. What isn't in square brackets is a gas. Each gas is the one written molecule, though some would condense or form dimers, as those of Al and Ga do strongly. Plane-wave PAW DFT, with no zero-point terms. Learned potentials proposed the structures, r²SCAN+rVV10 converged them, and any other method is a single point on those. RPBE has no dispersion term, so can put a state that dispersion binds, as it does a large adsorbed molecule, far too high. This sort missed our check against the temperatures at which chlorosilanes and TiCl₄ begin to etch fluoride powders, which tests only an order. Over 17 cases, the energy of an atom's whole removal from one flat face in r²SCAN+rVV10 put 28 of 38 like pairs (74%) in the measured order, where the mark was 75% and chance gives 50%. Those cases rest on seven slabs, and no other ligand or sort of surface was tested. With two or more ligands on the atom, one search alone can miss a far lower form. "], "members": [{"member": "GaF₃(01-12) at its fivefold site", "note": "[Ga with 3 Br] → [vacancy] + GaBr₃. With 3 Br, the Ga atom has moved 3.5 Å from its site, and is already partly removed. By a learned potential, the surface with 3 Br on its Ga atom and 3 F fewer is metastable by about 1.6 eV. In r²SCAN+rVV10 the vacancy can heal by 1.1 eV.", "r²SCAN+rVV10": 2.5, "HSE06-D3(BJ)": 2.22, "rev-vdW-DF2": 1.9, "RPBE": 0.46, "ωB97M-V": 2.36}, {"member": "GaF₃(01-12) at its sixfold site", "note": "[Ga with 3 Br] → [vacancy] + GaBr₃. By a learned potential, the surface with 3 Br on its Ga atom and 3 F fewer is metastable by about 1.0 eV. In r²SCAN+rVV10 the vacancy can heal by 1.0 eV.", "r²SCAN+rVV10": 2.72, "HSE06-D3(BJ)": 2.26, "rev-vdW-DF2": 1.97, "RPBE": -0.25, "ωB97M-V": 2.44}, {"member": "GaF₃(01-12) with one added GaF₃ unit", "note": "[Ga with 3 Br] → [vacancy] + GaBr₃.", "r²SCAN+rVV10": 2.3, "HSE06-D3(BJ)": 2.03, "rev-vdW-DF2": 1.71, "RPBE": 0.2, "ωB97M-V": 2.17}, {"member": "HfF₄(100)", "note": "[Hf with 3 Br] → [vacancy] + HfFBr₃. With 3 Br, a ligand is mainly bonded to a neighbouring Hf atom. By a learned potential, the surface with 3 Br on its Hf atom and 3 F fewer is metastable by about 0.6 eV.", "r²SCAN+rVV10": 2.91, "HSE06-D3(BJ)": 2.66, "rev-vdW-DF2": 1.94, "RPBE": -0.59, "ωB97M-V": 3.05}, {"member": "HfF₄(100) with one added HfF₄ unit", "note": "[Hf with 3 Br] → [vacancy] + HfFBr₃. It starts from a rebuilt surface, 0.09 eV below the prepared one in r²SCAN+rVV10, in which the Hf atom has 6 F as neighbours. HSE06-D3(BJ), rev-vdW-DF2 and above all RPBE put the prepared surface below the rebuilt one, which shifts their values wherever only one side is rebuilt.", "r²SCAN+rVV10": 1.84, "HSE06-D3(BJ)": 1.63, "rev-vdW-DF2": 1.19, "RPBE": -0.56, "ωB97M-V": 1.93}, {"member": "InF₃(01-12)", "note": "[In with 3 Br] → [vacancy] + InBr₃. With 3 Br, 1 Br lies under the surface, and no way there was calculated. So that state's energy isn't that of binding on top. By a learned potential, the surface with 3 Br on its In atom and 3 F fewer is metastable by about 0.5 eV.", "r²SCAN+rVV10": 2.89, "HSE06-D3(BJ)": 2.64, "rev-vdW-DF2": 2.14, "RPBE": 0.23, "ωB97M-V": 2.73}, {"member": "LaF₃(0001)", "note": "[La with 3 Br] → [vacancy] + LaBr₃.", "r²SCAN+rVV10": 6.89, "HSE06-D3(BJ)": 6.82, "rev-vdW-DF2": 5.91, "RPBE": 2.97, "ωB97M-V": 7.27}, {"member": "ScF₃(100) at its fivefold site", "note": "[Sc with 3 Br] → [vacancy] + ScBr₃. By a learned potential, the surface with 3 Br on its Sc atom and 3 F fewer is metastable by about 0.6 eV. In r²SCAN+rVV10 the vacancy can heal by 0.5 eV. Its own record lists a doubt.", "r²SCAN+rVV10": 4.77, "HSE06-D3(BJ)": 5.11, "rev-vdW-DF2": 4.23, "RPBE": 2.95, "ωB97M-V": 4.94}, {"member": "ScF₃(100) at its sixfold site", "note": "[Sc with 3 Br] → [vacancy] + ScBr₃. By a learned potential, the surface with 3 Br on its Sc atom and 3 F fewer is metastable by about 0.7 eV. Its own record lists a doubt.", "r²SCAN+rVV10": 4.27, "HSE06-D3(BJ)": 4.58, "rev-vdW-DF2": 3.72, "RPBE": 2.42, "ωB97M-V": 4.38}, {"member": "SnF₄(001)", "note": "[Sn with 3 Br] → [vacancy] + SnFBr₃. By a learned potential, the surface with 3 Br on its Sn atom and 3 F fewer is metastable by about 0.7 eV.", "r²SCAN+rVV10": 2.4, "HSE06-D3(BJ)": 2.17, "rev-vdW-DF2": 1.57, "RPBE": -0.29, "ωB97M-V": 2.07}, {"member": "YF₃(010)", "note": "[Y with 3 Br] → [vacancy] + YBr₃. With 3 Br, a ligand is mainly bonded to a neighbouring Y atom.", "r²SCAN+rVV10": 6.29, "HSE06-D3(BJ)": 5.97, "rev-vdW-DF2": 5.34, "RPBE": 2.57, "ωB97M-V": 6.54}, {"member": "amorphous AlF₃", "note": "[Al with 3 Br] → [vacancy] + AlBr₃. By a learned potential, the surface with 3 Br on its Al atom and 3 F fewer is metastable by about 0.8 eV. Its own record lists a doubt.", "r²SCAN+rVV10": 2.99, "HSE06-D3(BJ)": 2.83, "rev-vdW-DF2": 2.45, "RPBE": 0.84, "ωB97M-V": 2.95}, {"member": "amorphous AlOF", "note": "No reliable value was found."}, {"member": "amorphous Al₂O₃ with 7.2 F per nm²", "note": "[Al with 3 Br] → [vacancy] + AlBr₃. With 3 Br, the Al atom has moved 2.4 Å from its site. By DFT, the surface with 3 Br on its Al atom and 3 F fewer is metastable by about 0.6 eV. The whole face can rebuild to a lower form. Its own record lists a doubt.", "r²SCAN+rVV10": 2.43, "HSE06-D3(BJ)": 2.61, "rev-vdW-DF2": 2.06, "RPBE": 0.82, "ωB97M-V": 2.49}, {"member": "amorphous HfF₄", "note": "[Hf with 3 Br] → [vacancy] + HfFBr₃. By a learned potential, the surface with 3 Br on its Hf atom and 3 F fewer is metastable by about 0.3 eV. Its own record lists a doubt.", "r²SCAN+rVV10": 2.65, "HSE06-D3(BJ)": 2.56, "rev-vdW-DF2": 1.91, "ωB97M-V": 2.77}, {"member": "amorphous HfOF₂", "note": "[Hf with 3 Br] → [vacancy] + HfFBr₃. It starts from a rebuilt surface, 0.24 eV below the prepared one in r²SCAN+rVV10, in which the Hf atom has moved 2.1 Å and has 6 F and 1 O as neighbours. With 3 Br, 1 of the surface's own F has gone to a new site, and that state's energy includes this, on which the methods can differ much. By a learned potential, the surface with 3 Br on its Hf atom and 3 F fewer is metastable by about 0.2 eV. Its own record lists a doubt.", "r²SCAN+rVV10": 2.76, "HSE06-D3(BJ)": 2.54, "rev-vdW-DF2": 1.95, "RPBE": -0.37, "ωB97M-V": 2.93}, {"member": "amorphous HfO₂ with 6.7 F per nm²", "note": "[Hf with 3 Br] → [vacancy] + HfFBr₃. It starts from a rebuilt surface, 0.21 eV below the prepared one in r²SCAN+rVV10, in which the Hf atom has 5 F and 1 O as neighbours. An O and an F beside that atom have traded sites. Around the vacancy, 1 of the surface's own O has changed site. That state's energy includes this, on which the methods can differ much. By a learned potential, the surface with 3 Br on its Hf atom and 3 F fewer is metastable by about 0.2 eV. The whole face can rebuild to a lower form. Its own record lists a doubt.", "r²SCAN+rVV10": 4.41, "HSE06-D3(BJ)": 4.52, "rev-vdW-DF2": 3.62, "RPBE": 1.8, "ωB97M-V": 4.61}, {"member": "amorphous ZrF₄", "note": "[Zr with 3 Br] → [vacancy] + ZrFBr₃. With 3 Br, the Zr atom has moved 2.6 Å from its site. By a learned potential, the surface with 3 Br on its Zr atom and 3 F fewer is metastable by about 0.3 eV. Its own record lists a doubt.", "r²SCAN+rVV10": 2.0, "HSE06-D3(BJ)": 2.06, "rev-vdW-DF2": 1.62, "ωB97M-V": 1.99}, {"member": "fluorinated bixbyite In₂O₃(111), with 3.4 F per nm²", "note": "[In with 3 Br] → [vacancy] + InBr₃. By a learned potential, the surface with 3 Br on its In atom and 3 F fewer is metastable by about 0.8 eV.", "r²SCAN+rVV10": 5.54, "HSE06-D3(BJ)": 5.57, "rev-vdW-DF2": 4.48, "RPBE": 2.21, "ωB97M-V": 5.66}, {"member": "fluorinated monoclinic HfO₂(-111), with 18.3 F per nm²", "note": "[Hf with 3 Br] → [vacancy] + HfFBr₃. It starts from a rebuilt surface, 1.19 eV below the prepared one in r²SCAN+rVV10, in which the Hf atom has already come out onto the surface, 6.3 Å from its site, and has 6 F as neighbours. An O and an F have also traded sites 8 Å from that atom, which gives 0.2 eV of that gain. The whole face can rebuild to a lower form. Its own record lists a doubt.", "r²SCAN+rVV10": 2.57, "HSE06-D3(BJ)": 2.56, "rev-vdW-DF2": 2.0, "RPBE": 0.59, "ωB97M-V": 2.72}, {"member": "fluorinated monoclinic ZrO₂(-111), with 18.0 F per nm²", "note": "[Zr with 3 Br] → [vacancy] + ZrFBr₃. It starts from a rebuilt surface, 0.85 eV below the prepared one in r²SCAN+rVV10, in which the Zr atom has already come out onto the surface, 6.4 Å from its site, and has 6 F as neighbours. An O and an F have also traded sites 8 Å from that atom, which gives 0.2 eV of that gain. The whole face can rebuild to a lower form. Its own record lists a doubt.", "r²SCAN+rVV10": 2.49, "HSE06-D3(BJ)": 2.48, "rev-vdW-DF2": 1.96, "RPBE": 0.51, "ωB97M-V": 2.58}, {"member": "fluorinated rutile SnO₂(110), with 9.3 F per nm²", "note": "One of its states wasn't found as a sound minimum, though it may have one."}, {"member": "fluorinated α-Al₂O₃(0001), with 10.2 F per nm²", "note": "[Al with 3 Br] → [vacancy] + AlBr₃. It starts from a rebuilt surface, 0.97 eV below the prepared one in r²SCAN+rVV10, in which the Al atom has moved 5.5 Å and has 3 F and 3 O as neighbours. With 3 Br, 1 of the surface's own F has gone to a new site, and that state's energy includes this, on which the methods can differ much. With 3 Br, a ligand is mainly bonded to a neighbouring Al atom. By a learned potential, the surface with 3 Br on its Al atom and 3 F fewer is metastable by about 0.3 eV. Its own record lists a doubt.", "r²SCAN+rVV10": 3.74, "HSE06-D3(BJ)": 4.04, "rev-vdW-DF2": 3.37, "RPBE": 2.11, "ωB97M-V": 3.72}, {"member": "fluorinated α-Al₂O₃(0001), with 15.3 F per nm²", "note": "[Al with 3 Br] → [vacancy] + AlBr₃. With 3 Br, 1 of the surface's own O has changed site. That state's energy includes this, on which the methods can differ much. With 3 Br, the Al atom has moved 3.6 Å from its site, and is already partly removed. Its own record lists a doubt.", "r²SCAN+rVV10": 1.2, "HSE06-D3(BJ)": 1.33, "rev-vdW-DF2": 0.9, "RPBE": -0.23, "ωB97M-V": 1.24}, {"member": "fluorinated β-Ga₂O₃(010), with 11.6 F per nm²", "note": "[Ga with 3 Br] → [vacancy] + GaBr₃. With 3 Br, the Ga atom has moved 5.2 Å from its site, and is already partly removed. By a learned potential, the surface with 3 Br on its Ga atom and 3 F fewer is metastable by about 0.8 eV. In r²SCAN+rVV10 the vacancy can heal by 1.2 eV. The whole face can rebuild to a lower form.", "r²SCAN+rVV10": 3.6, "HSE06-D3(BJ)": 3.54, "rev-vdW-DF2": 3.02, "RPBE": 1.4, "ωB97M-V": 3.57}, {"member": "α-AlF₃(01-12) at its fivefold site", "note": "[Al with 3 Br] → [vacancy] + AlBr₃. With 3 Br, the Al atom has moved 2.8 Å from its site, and is already partly removed. By a learned potential, the surface with 3 Br on its Al atom and 3 F fewer is metastable by about 1.9 eV. In r²SCAN+rVV10 the vacancy can heal by 0.7 eV.", "r²SCAN+rVV10": 2.82, "HSE06-D3(BJ)": 2.71, "rev-vdW-DF2": 2.32, "RPBE": 0.97, "ωB97M-V": 2.78}, {"member": "α-AlF₃(01-12) at its sixfold site", "note": "[Al with 3 Br] → [vacancy] + AlBr₃. With 3 Br, 1 Br lies under the surface, and no way there was calculated. So that state's energy isn't that of binding on top. By a learned potential, the surface with 3 Br on its Al atom and 3 F fewer is metastable by about 1.5 eV. In r²SCAN+rVV10 the vacancy can heal by 0.8 eV.", "r²SCAN+rVV10": 3.24, "HSE06-D3(BJ)": 3.16, "rev-vdW-DF2": 2.58, "RPBE": 0.69, "ωB97M-V": 3.25}, {"member": "α-AlF₃(01-12) with one added AlF₃ unit", "note": "[Al with 3 Br] → [vacancy] + AlBr₃. With 3 Br, the Al atom has moved 3.1 Å from its site.", "r²SCAN+rVV10": 2.81, "HSE06-D3(BJ)": 2.7, "rev-vdW-DF2": 2.31, "RPBE": 0.94, "ωB97M-V": 2.76}, {"member": "α-AlF₃(11-20)", "note": "[Al with 3 Br] → [vacancy] + AlBr₃. With 3 Br, a ligand is mainly bonded to a neighbouring Al atom. By a learned potential, the surface with 3 Br on its Al atom and 3 F fewer is metastable by about 0.9 eV. In r²SCAN+rVV10 the vacancy can heal by 0.9 eV.", "r²SCAN+rVV10": 3.24, "HSE06-D3(BJ)": 3.03, "rev-vdW-DF2": 2.52, "RPBE": 0.59, "ωB97M-V": 3.14}, {"member": "β-ZrF₄(-111)", "note": "[Zr with 3 Br] → [vacancy] + ZrFBr₃.", "r²SCAN+rVV10": 1.96, "HSE06-D3(BJ)": 1.9, "rev-vdW-DF2": 1.29, "ωB97M-V": 1.98}, {"member": "β-ZrF₄(100)", "note": "[Zr with 3 Br] → [vacancy] + ZrFBr₃. By a learned potential, the surface with 3 Br on its Zr atom and 3 F fewer is metastable by about 0.6 eV.", "r²SCAN+rVV10": 2.75, "HSE06-D3(BJ)": 2.59, "rev-vdW-DF2": 1.86, "RPBE": -0.7, "ωB97M-V": 2.89}, {"member": "β-ZrF₄(100) with one added ZrF₄ unit", "note": "[Zr with 3 Br] → [vacancy] + ZrFBr₃. It starts from a rebuilt surface, 0.06 eV below the prepared one in r²SCAN+rVV10, in which the Zr atom has 6 F as neighbours. HSE06-D3(BJ), rev-vdW-DF2 and above all RPBE put the prepared surface below the rebuilt one, which shifts their values wherever only one side is rebuilt. By a learned potential, the surface with 3 Br on its Zr atom and 3 F fewer is metastable by about 0.2 eV.", "r²SCAN+rVV10": 1.77, "HSE06-D3(BJ)": 1.59, "rev-vdW-DF2": 1.16, "RPBE": -0.61, "ωB97M-V": 1.82}]}, {"quantity": "the energy of the whole removal from this site, in eV", "methods_and_checks": ["A model of a step in thermal atomic layer etching. Materials and reagents are varied systematically, so this pair needn't be a known or workable etch. Each value is the energy of its equation's right side less the left, so a large positive one is a very unfavourable step. What isn't in square brackets is a gas. Each gas is the one written molecule, though some would condense or form dimers, as those of Al and Ga do strongly. Plane-wave PAW DFT, with no zero-point terms. Learned potentials proposed the structures, r²SCAN+rVV10 converged them, and any other method is a single point on those. RPBE has no dispersion term, so can put a state that dispersion binds, as it does a large adsorbed molecule, far too high. This sort missed our check against the temperatures at which chlorosilanes and TiCl₄ begin to etch fluoride powders, which tests only an order. Over 17 cases, the energy of an atom's whole removal from one flat face in r²SCAN+rVV10 put 28 of 38 like pairs (74%) in the measured order, where the mark was 75% and chance gives 50%. Those cases rest on seven slabs, and no other ligand or sort of surface was tested. With two or more ligands on the atom, one search alone can miss a far lower form. "], "members": [{"member": "GaF₃(01-12) at its fivefold site", "note": "[surface] + 3 HBr → [vacancy] + GaBr₃ + 3 HF. In r²SCAN+rVV10 the vacancy can heal by 1.1 eV.", "r²SCAN+rVV10": 3.19, "HSE06-D3(BJ)": 2.42, "rev-vdW-DF2": 2.21, "RPBE": 0.77, "ωB97M-V": 2.96}, {"member": "GaF₃(01-12) at its sixfold site", "note": "[surface] + 3 HBr → [vacancy] + GaBr₃ + 3 HF. In r²SCAN+rVV10 the vacancy can heal by 1.0 eV.", "r²SCAN+rVV10": 3.1, "HSE06-D3(BJ)": 2.29, "rev-vdW-DF2": 2.1, "RPBE": 0.55, "ωB97M-V": 2.8}, {"member": "GaF₃(01-12) with one added GaF₃ unit", "note": "[surface] + 3 HBr → [vacancy] + GaBr₃ + 3 HF.", "r²SCAN+rVV10": 1.44, "rev-vdW-DF2": 0.63, "RPBE": -0.56, "ωB97M-V": 1.21}, {"member": "HfF₄(100)", "note": "[surface] + 3 HBr → [vacancy] + HfFBr₃ + 3 HF.", "r²SCAN+rVV10": 4.2, "HSE06-D3(BJ)": 3.55, "rev-vdW-DF2": 3.35, "RPBE": 1.49, "ωB97M-V": 4.25}, {"member": "HfF₄(100) with one added HfF₄ unit", "note": "[surface] + 3 HBr → [vacancy] + HfFBr₃ + 3 HF. It starts from a rebuilt surface, 0.09 eV below the prepared one in r²SCAN+rVV10, in which the Hf atom has 6 F as neighbours. HSE06-D3(BJ), rev-vdW-DF2 and above all RPBE put the prepared surface below the rebuilt one, which shifts their values wherever only one side is rebuilt.", "r²SCAN+rVV10": 2.77, "HSE06-D3(BJ)": 1.93, "rev-vdW-DF2": 1.93, "RPBE": -0.1, "ωB97M-V": 2.83}, {"member": "InF₃(01-12)", "note": "[surface] + 3 HBr → [vacancy] + InBr₃ + 3 HF.", "r²SCAN+rVV10": 2.35, "HSE06-D3(BJ)": 1.6, "rev-vdW-DF2": 1.45, "RPBE": 0.18, "ωB97M-V": 2.12}, {"member": "LaF₃(0001)", "note": "[surface] + 3 HBr → [vacancy] + LaBr₃ + 3 HF.", "r²SCAN+rVV10": 6.27, "HSE06-D3(BJ)": 5.6, "rev-vdW-DF2": 5.55, "RPBE": 3.24, "ωB97M-V": 6.48}, {"member": "ScF₃(100) at its fivefold site", "note": "[surface] + 3 HBr → [vacancy] + ScBr₃ + 3 HF. In r²SCAN+rVV10 the vacancy can heal by 0.5 eV. Its own record lists a doubt.", "r²SCAN+rVV10": 5.33, "HSE06-D3(BJ)": 5.62, "rev-vdW-DF2": 5.25, "RPBE": 5.01, "ωB97M-V": 5.44}, {"member": "ScF₃(100) at its sixfold site", "note": "[surface] + 3 HBr → [vacancy] + ScBr₃ + 3 HF. Its own record lists a doubt.", "r²SCAN+rVV10": 4.86, "HSE06-D3(BJ)": 5.17, "rev-vdW-DF2": 4.81, "RPBE": 4.64, "ωB97M-V": 4.94}, {"member": "SnF₄(001)", "note": "[surface] + 3 HBr → [vacancy] + SnFBr₃ + 3 HF.", "r²SCAN+rVV10": 2.89, "rev-vdW-DF2": 1.59, "RPBE": -0.14, "ωB97M-V": 2.56}, {"member": "YF₃(010)", "note": "[surface] + 3 HBr → [vacancy] + YBr₃ + 3 HF.", "r²SCAN+rVV10": 6.54, "HSE06-D3(BJ)": 5.73, "rev-vdW-DF2": 5.81, "RPBE": 3.68, "ωB97M-V": 6.65}, {"member": "amorphous AlF₃", "note": "[surface] + 3 HBr → [vacancy] + AlBr₃ + 3 HF. Its own record lists a doubt.", "r²SCAN+rVV10": 5.06, "HSE06-D3(BJ)": 4.32, "rev-vdW-DF2": 4.42, "RPBE": 3.02, "ωB97M-V": 4.85}, {"member": "amorphous AlOF", "note": "[surface] + 3 HBr → [vacancy] + AlBr₃ + 3 HF. It starts from a rebuilt surface, 0.21 eV below the prepared one in r²SCAN+rVV10, in which the Al atom has 4 F and 2 O as neighbours. An O and an F have also traded sites about 5 Å from that atom, which gives 0.05 eV of that gain. Around the vacancy, 1 of the surface's own O has changed site. That state's energy includes this, on which the methods can differ much. In r²SCAN+rVV10 the vacancy can heal by 0.8 eV. Its own record lists a doubt.", "r²SCAN+rVV10": 6.24, "HSE06-D3(BJ)": 5.62, "rev-vdW-DF2": 5.32, "RPBE": 3.39, "ωB97M-V": 6.07}, {"member": "amorphous Al₂O₃ with 7.2 F per nm²", "note": "[surface] + 3 HBr → [vacancy] + AlBr₃ + 3 HF. The whole face can rebuild to a lower form. Its own record lists a doubt.", "r²SCAN+rVV10": 3.99, "HSE06-D3(BJ)": 3.6, "rev-vdW-DF2": 3.49, "RPBE": 2.34, "ωB97M-V": 3.81}, {"member": "amorphous HfF₄", "note": "[surface] + 3 HBr → [vacancy] + HfFBr₃ + 3 HF. Its own record lists a doubt.", "r²SCAN+rVV10": 3.55, "HSE06-D3(BJ)": 3.04, "rev-vdW-DF2": 2.89, "RPBE": 1.4, "ωB97M-V": 3.62}, {"member": "amorphous HfOF₂", "note": "[surface] + 3 HBr → [vacancy] + HfFBr₃ + 3 HF. It starts from a rebuilt surface, 0.24 eV below the prepared one in r²SCAN+rVV10, in which the Hf atom has moved 2.1 Å and has 6 F and 1 O as neighbours. Its own record lists a doubt.", "r²SCAN+rVV10": 3.75, "HSE06-D3(BJ)": 2.96, "rev-vdW-DF2": 2.91, "RPBE": 0.9, "ωB97M-V": 3.85}, {"member": "amorphous HfO₂ with 6.7 F per nm²", "note": "[surface] + 3 HBr → [vacancy] + HfFBr₃ + 3 HF. It starts from a rebuilt surface, 0.21 eV below the prepared one in r²SCAN+rVV10, in which the Hf atom has 5 F and 1 O as neighbours. An O and an F beside that atom have traded sites. Around the vacancy, 1 of the surface's own O has changed site. That state's energy includes this, on which the methods can differ much. The whole face can rebuild to a lower form. Its own record lists a doubt.", "r²SCAN+rVV10": 5.09, "HSE06-D3(BJ)": 4.59, "rev-vdW-DF2": 4.29, "RPBE": 2.66, "ωB97M-V": 5.23}, {"member": "amorphous ZrF₄", "note": "[surface] + 3 HBr → [vacancy] + ZrFBr₃ + 3 HF. Its own record lists a doubt.", "r²SCAN+rVV10": 3.5, "HSE06-D3(BJ)": 3.07, "rev-vdW-DF2": 3.05, "ωB97M-V": 3.62}, {"member": "fluorinated bixbyite In₂O₃(111), with 3.4 F per nm²", "note": "[surface] + 3 HBr → [vacancy] + InBr₃ + 3 HF.", "r²SCAN+rVV10": 4.15, "HSE06-D3(BJ)": 3.36, "rev-vdW-DF2": 3.14, "RPBE": 1.56, "ωB97M-V": 4.12}, {"member": "fluorinated monoclinic HfO₂(-111), with 18.3 F per nm²", "note": "[surface] + 3 HBr → [vacancy] + HfFBr₃ + 3 HF. It starts from a rebuilt surface, 1.19 eV below the prepared one in r²SCAN+rVV10, in which the Hf atom has already come out onto the surface, 6.3 Å from its site, and has 6 F as neighbours. An O and an F have also traded sites 8 Å from that atom, which gives 0.2 eV of that gain. The whole face can rebuild to a lower form. Its own record lists a doubt.", "r²SCAN+rVV10": 3.34, "HSE06-D3(BJ)": 2.91, "rev-vdW-DF2": 2.85, "RPBE": 1.71, "ωB97M-V": 3.43}, {"member": "fluorinated monoclinic ZrO₂(-111), with 18.0 F per nm²", "note": "[surface] + 3 HBr → [vacancy] + ZrFBr₃ + 3 HF. It starts from a rebuilt surface, 0.85 eV below the prepared one in r²SCAN+rVV10, in which the Zr atom has already come out onto the surface, 6.4 Å from its site, and has 6 F as neighbours. An O and an F have also traded sites 8 Å from that atom, which gives 0.2 eV of that gain. The whole face can rebuild to a lower form. Its own record lists a doubt.", "r²SCAN+rVV10": 3.19, "HSE06-D3(BJ)": 2.8, "rev-vdW-DF2": 2.76, "RPBE": 1.59, "ωB97M-V": 3.35}, {"member": "fluorinated rutile SnO₂(110), with 9.3 F per nm²", "note": "[surface] + 3 HBr → [vacancy] + SnFBr₃ + 3 HF. Its own record lists a doubt.", "r²SCAN+rVV10": 4.28, "HSE06-D3(BJ)": 3.74, "rev-vdW-DF2": 3.0, "RPBE": 1.06, "ωB97M-V": 4.25}, {"member": "fluorinated α-Al₂O₃(0001), with 10.2 F per nm²", "note": "[surface] + 3 HBr → [vacancy] + AlBr₃ + 3 HF. It starts from a rebuilt surface, 0.97 eV below the prepared one in r²SCAN+rVV10, in which the Al atom has moved 5.5 Å and has 3 F and 3 O as neighbours. Its own record lists a doubt.", "r²SCAN+rVV10": 5.12, "HSE06-D3(BJ)": 4.68, "rev-vdW-DF2": 4.62, "RPBE": 3.45, "ωB97M-V": 4.96}, {"member": "fluorinated α-Al₂O₃(0001), with 15.3 F per nm²", "note": "[surface] + 3 HBr → [vacancy] + AlBr₃ + 3 HF. Its own record lists a doubt.", "r²SCAN+rVV10": 5.52, "HSE06-D3(BJ)": 4.99, "rev-vdW-DF2": 4.74, "RPBE": 3.04, "ωB97M-V": 5.32}, {"member": "fluorinated β-Ga₂O₃(010), with 11.6 F per nm²", "note": "[surface] + 3 HBr → [vacancy] + GaBr₃ + 3 HF. In r²SCAN+rVV10 the vacancy can heal by 1.2 eV. The whole face can rebuild to a lower form.", "r²SCAN+rVV10": 3.41, "HSE06-D3(BJ)": 2.54, "rev-vdW-DF2": 2.45, "RPBE": 0.7, "ωB97M-V": 3.32}, {"member": "α-AlF₃(01-12) at its fivefold site", "note": "[surface] + 3 HBr → [vacancy] + AlBr₃ + 3 HF. In r²SCAN+rVV10 the vacancy can heal by 0.7 eV.", "r²SCAN+rVV10": 6.36, "HSE06-D3(BJ)": 5.62, "rev-vdW-DF2": 5.49, "RPBE": 3.83, "ωB97M-V": 6.12}, {"member": "α-AlF₃(01-12) at its sixfold site", "note": "[surface] + 3 HBr → [vacancy] + AlBr₃ + 3 HF. In r²SCAN+rVV10 the vacancy can heal by 0.8 eV.", "r²SCAN+rVV10": 6.43, "HSE06-D3(BJ)": 5.69, "rev-vdW-DF2": 5.54, "RPBE": 3.91, "ωB97M-V": 6.18}, {"member": "α-AlF₃(01-12) with one added AlF₃ unit", "note": "[surface] + 3 HBr → [vacancy] + AlBr₃ + 3 HF.", "r²SCAN+rVV10": 4.18, "HSE06-D3(BJ)": 3.58, "rev-vdW-DF2": 3.58, "RPBE": 2.41, "ωB97M-V": 3.97}, {"member": "α-AlF₃(11-20)", "note": "[surface] + 3 HBr → [vacancy] + AlBr₃ + 3 HF. In r²SCAN+rVV10 the vacancy can heal by 0.9 eV.", "r²SCAN+rVV10": 4.95, "HSE06-D3(BJ)": 4.3, "rev-vdW-DF2": 4.25, "RPBE": 2.83, "ωB97M-V": 4.71}, {"member": "β-ZrF₄(-111)", "note": "[surface] + 3 HBr → [vacancy] + ZrFBr₃ + 3 HF.", "r²SCAN+rVV10": 3.27, "HSE06-D3(BJ)": 2.75, "rev-vdW-DF2": 2.68, "RPBE": 1.23, "ωB97M-V": 3.38}, {"member": "β-ZrF₄(100)", "note": "[surface] + 3 HBr → [vacancy] + ZrFBr₃ + 3 HF.", "r²SCAN+rVV10": 3.98, "HSE06-D3(BJ)": 3.43, "rev-vdW-DF2": 3.22, "RPBE": 1.35, "ωB97M-V": 4.13}, {"member": "β-ZrF₄(100) with one added ZrF₄ unit", "note": "[surface] + 3 HBr → [vacancy] + ZrFBr₃ + 3 HF. It starts from a rebuilt surface, 0.06 eV below the prepared one in r²SCAN+rVV10, in which the Zr atom has 6 F as neighbours. HSE06-D3(BJ), rev-vdW-DF2 and above all RPBE put the prepared surface below the rebuilt one, which shifts their values wherever only one side is rebuilt.", "r²SCAN+rVV10": 2.63, "HSE06-D3(BJ)": 1.87, "rev-vdW-DF2": 1.87, "ωB97M-V": 2.76}]}, {"quantity": "the energy of the whole removal from the bulk crystal, in eV", "methods_and_checks": ["A model of a step in thermal atomic layer etching. Materials and reagents are varied systematically, so this pair needn't be a known or workable etch. Each value is the energy of its equation's right side less the left, so a large positive one is a very unfavourable step. What isn't in square brackets is a gas. Each gas is the one written molecule, though some would condense or form dimers, as those of Al and Ga do strongly. Plane-wave PAW DFT, with no zero-point terms. Learned potentials proposed the structures, r²SCAN+rVV10 converged them, and any other method is a single point on those. RPBE has no dispersion term, so can put a state that dispersion binds, as it does a large adsorbed molecule, far too high. This sort missed our check against the temperatures at which chlorosilanes and TiCl₄ begin to etch fluoride powders, which tests only an order. Over 17 cases, the energy of an atom's whole removal from one flat face in r²SCAN+rVV10 put 28 of 38 like pairs (74%) in the measured order, where the mark was 75% and chance gives 50%. Those cases rest on seven slabs, and no other ligand or sort of surface was tested. With two or more ligands on the atom, one search alone can miss a far lower form. "], "members": [{"member": "GaF₃(01-12) at its fivefold site", "note": "[Ga's share of the crystal] + 3 HBr → GaBr₃ + 3 HF. It doesn't depend on the face.", "r²SCAN+rVV10": 1.36, "HSE06-D3(BJ)": 0.72, "rev-vdW-DF2": 0.69, "RPBE": -0.37, "ωB97M-V": 1.16}, {"member": "GaF₃(01-12) at its sixfold site", "note": "[Ga's share of the crystal] + 3 HBr → GaBr₃ + 3 HF. It doesn't depend on the face.", "r²SCAN+rVV10": 1.36, "HSE06-D3(BJ)": 0.72, "rev-vdW-DF2": 0.69, "RPBE": -0.37, "ωB97M-V": 1.16}, {"member": "GaF₃(01-12) with one added GaF₃ unit", "note": "[Ga's share of the crystal] + 3 HBr → GaBr₃ + 3 HF. It doesn't depend on the face.", "r²SCAN+rVV10": 1.36, "HSE06-D3(BJ)": 0.72, "rev-vdW-DF2": 0.69, "RPBE": -0.37, "ωB97M-V": 1.16}, {"member": "HfF₄(100)", "note": "[Hf's share of the crystal] + 3 HBr → HfFBr₃ + 3 HF. It doesn't depend on the face.", "r²SCAN+rVV10": 3.28, "HSE06-D3(BJ)": 2.7, "rev-vdW-DF2": 2.64, "RPBE": 1.17, "ωB97M-V": 3.34}, {"member": "HfF₄(100) with one added HfF₄ unit", "note": "[Hf's share of the crystal] + 3 HBr → HfFBr₃ + 3 HF. It doesn't depend on the face.", "r²SCAN+rVV10": 3.28, "HSE06-D3(BJ)": 2.7, "rev-vdW-DF2": 2.64, "RPBE": 1.17, "ωB97M-V": 3.34}, {"member": "InF₃(01-12)", "note": "[In's share of the crystal] + 3 HBr → InBr₃ + 3 HF. It doesn't depend on the face.", "r²SCAN+rVV10": 1.16, "HSE06-D3(BJ)": 0.52, "rev-vdW-DF2": 0.54, "RPBE": -0.37, "ωB97M-V": 0.95}, {"member": "LaF₃(0001)", "note": "[La's share of the crystal] + 3 HBr → LaBr₃ + 3 HF. It doesn't depend on the face.", "r²SCAN+rVV10": 4.54, "HSE06-D3(BJ)": 4.13, "rev-vdW-DF2": 4.16, "RPBE": 2.57, "ωB97M-V": 4.71}, {"member": "ScF₃(100) at its fivefold site", "note": "[Sc's share of the crystal] + 3 HBr → ScBr₃ + 3 HF. It doesn't depend on the face. Its own record lists a doubt.", "r²SCAN+rVV10": 4.05, "HSE06-D3(BJ)": 3.79, "rev-vdW-DF2": 3.74, "RPBE": 2.92, "ωB97M-V": 4.14}, {"member": "ScF₃(100) at its sixfold site", "note": "[Sc's share of the crystal] + 3 HBr → ScBr₃ + 3 HF. It doesn't depend on the face. Its own record lists a doubt.", "r²SCAN+rVV10": 4.05, "HSE06-D3(BJ)": 3.79, "rev-vdW-DF2": 3.74, "RPBE": 2.92, "ωB97M-V": 4.14}, {"member": "SnF₄(001)", "note": "[Sn's share of the crystal] + 3 HBr → SnFBr₃ + 3 HF. It doesn't depend on the face.", "r²SCAN+rVV10": 0.45, "HSE06-D3(BJ)": -0.26, "rev-vdW-DF2": -0.22, "RPBE": -1.31, "ωB97M-V": 0.23}, {"member": "YF₃(010)", "note": "[Y's share of the crystal] + 3 HBr → YBr₃ + 3 HF. It doesn't depend on the face.", "r²SCAN+rVV10": 4.79, "HSE06-D3(BJ)": 4.26, "rev-vdW-DF2": 4.33, "RPBE": 2.79, "ωB97M-V": 4.81}, {"member": "α-AlF₃(01-12) at its fivefold site", "note": "[Al's share of the crystal] + 3 HBr → AlBr₃ + 3 HF. It doesn't depend on the face.", "r²SCAN+rVV10": 4.1, "HSE06-D3(BJ)": 3.52, "rev-vdW-DF2": 3.56, "RPBE": 2.4, "ωB97M-V": 3.91}, {"member": "α-AlF₃(01-12) at its sixfold site", "note": "[Al's share of the crystal] + 3 HBr → AlBr₃ + 3 HF. It doesn't depend on the face.", "r²SCAN+rVV10": 4.1, "HSE06-D3(BJ)": 3.52, "rev-vdW-DF2": 3.56, "RPBE": 2.4, "ωB97M-V": 3.91}, {"member": "α-AlF₃(01-12) with one added AlF₃ unit", "note": "[Al's share of the crystal] + 3 HBr → AlBr₃ + 3 HF. It doesn't depend on the face.", "r²SCAN+rVV10": 4.1, "HSE06-D3(BJ)": 3.52, "rev-vdW-DF2": 3.56, "RPBE": 2.4, "ωB97M-V": 3.91}, {"member": "α-AlF₃(11-20)", "note": "[Al's share of the crystal] + 3 HBr → AlBr₃ + 3 HF. It doesn't depend on the face.", "r²SCAN+rVV10": 4.1, "HSE06-D3(BJ)": 3.52, "rev-vdW-DF2": 3.56, "RPBE": 2.4, "ωB97M-V": 3.91}, {"member": "β-ZrF₄(-111)", "note": "[Zr's share of the crystal] + 3 HBr → ZrFBr₃ + 3 HF. It doesn't depend on the face.", "r²SCAN+rVV10": 3.12, "HSE06-D3(BJ)": 2.62, "rev-vdW-DF2": 2.55, "RPBE": 1.08, "ωB97M-V": 3.26}, {"member": "β-ZrF₄(100)", "note": "[Zr's share of the crystal] + 3 HBr → ZrFBr₃ + 3 HF. It doesn't depend on the face.", "r²SCAN+rVV10": 3.12, "HSE06-D3(BJ)": 2.62, "rev-vdW-DF2": 2.55, "RPBE": 1.08, "ωB97M-V": 3.26}, {"member": "β-ZrF₄(100) with one added ZrF₄ unit", "note": "[Zr's share of the crystal] + 3 HBr → ZrFBr₃ + 3 HF. It doesn't depend on the face.", "r²SCAN+rVV10": 3.12, "HSE06-D3(BJ)": 2.62, "rev-vdW-DF2": 2.55, "RPBE": 1.08, "ωB97M-V": 3.26}], "agreement": {"margin": 0.03, "all methods but RPBE": {"on_each_member's_sign": {"agree": 17, "disagree": 1}, "on_each_pair's_order": {"agree": 131, "disagree": 8, "too_close_to_tell": 14}}, "all methods": {"on_each_member's_sign": {"agree": 13, "disagree": 5}, "on_each_pair's_order": {"agree": 124, "disagree": 12, "too_close_to_tell": 17}}, "HSE06-D3(BJ) against r²SCAN+rVV10": {"on_each_member's_sign": {"agree": 17, "disagree": 1}, "on_each_pair's_order": {"agree": 131, "disagree": 8, "too_close_to_tell": 14}, "mean_difference": -0.539, "mean_absolute_difference_as_percent_of_the_mean_size": 17.5, "mean_absolute_difference_in_changes_between_members_as_percent_of_their_mean_size": 8.7}, "rev-vdW-DF2 against r²SCAN+rVV10": {"on_each_member's_sign": {"agree": 17, "disagree": 1}, "on_each_pair's_order": {"agree": 131, "disagree": 8, "too_close_to_tell": 14}, "mean_difference": -0.551, "mean_absolute_difference_as_percent_of_the_mean_size": 17.9, "mean_absolute_difference_in_changes_between_members_as_percent_of_their_mean_size": 8.6}, "ωB97M-V against r²SCAN+rVV10": {"on_each_member's_sign": {"agree": 18, "disagree": 0}, "on_each_pair's_order": {"agree": 131, "disagree": 8, "too_close_to_tell": 14}, "mean_difference": -0.0489, "mean_absolute_difference_as_percent_of_the_mean_size": 4.9, "mean_absolute_difference_in_changes_between_members_as_percent_of_their_mean_size": 11.7}, "RPBE against r²SCAN+rVV10": {"on_each_member's_sign": {"agree": 13, "disagree": 5}, "on_each_pair's_order": {"agree": 124, "disagree": 12, "too_close_to_tell": 17}, "mean_difference": -1.77, "mean_absolute_difference_as_percent_of_the_mean_size": 57.4, "mean_absolute_difference_in_changes_between_members_as_percent_of_their_mean_size": 21.1}}}, {"quantity": "the energy to take up the last ligand from another reagent, in eV", "methods_and_checks": ["A model of a step in thermal atomic layer etching. Materials and reagents are varied systematically, so this pair needn't be a known or workable etch. Each value is the energy of its equation's right side less the left, so a large positive one is a very unfavourable step. What isn't in square brackets is a gas. Each gas is the one written molecule, though some would condense or form dimers, as those of Al and Ga do strongly. Plane-wave PAW DFT, with no zero-point terms. Learned potentials proposed the structures, r²SCAN+rVV10 converged them, and any other method is a single point on those. RPBE has no dispersion term, so can put a state that dispersion binds, as it does a large adsorbed molecule, far too high. This sort missed our check against the temperatures at which chlorosilanes and TiCl₄ begin to etch fluoride powders, which tests only an order. Over 17 cases, the energy of an atom's whole removal from one flat face in r²SCAN+rVV10 put 28 of 38 like pairs (74%) in the measured order, where the mark was 75% and chance gives 50%. Those cases rest on seven slabs, and no other ligand or sort of surface was tested. With two or more ligands on the atom, one search alone can miss a far lower form. "], "members": [{"member": "GaF₃(01-12) at its fivefold site", "note": "[Ga with 2 Br] + SiBr₄ → [Ga with 3 Br] + SiFBr₃. With 3 Br, the Ga atom has moved 3.5 Å from its site, and is already partly removed. By a learned potential, the surface with 3 Br on its Ga atom and 3 F fewer is metastable by about 1.6 eV.", "r²SCAN+rVV10": 0.22, "HSE06-D3(BJ)": -0.01, "rev-vdW-DF2": -0.06, "RPBE": -0.72, "ωB97M-V": 0.15}, {"member": "GaF₃(01-12) at its sixfold site", "note": "[Ga with 2 Br] + SiBr₄ → [Ga with 3 Br] + SiFBr₃. By a learned potential, the surface with 3 Br on its Ga atom and 3 F fewer is metastable by about 1.0 eV.", "r²SCAN+rVV10": 0.18, "HSE06-D3(BJ)": 0.18, "rev-vdW-DF2": 0.05}, {"member": "GaF₃(01-12) with one added GaF₃ unit", "note": "[Ga with 2 Br] + SiBr₄ → [Ga with 3 Br] + SiFBr₃.", "r²SCAN+rVV10": -0.7, "HSE06-D3(BJ)": -0.74, "rev-vdW-DF2": -0.72, "RPBE": -0.55}, {"member": "GaN(0001), with three F for every four top Ga atoms", "note": "[Ga with 2 Br] + SiBr₄ → [Ga with 3 Br] + SiFBr₃. With 2 Br, a ligand is mainly bonded to a neighbouring Ga atom. With 3 Br, 1 of the surface's own F has gone to a new site, and that state's energy includes this, on which the methods can differ much. With 3 Br, a ligand is mainly bonded to a neighbouring Ga atom. Its own record lists a doubt.", "r²SCAN+rVV10": -1.04, "HSE06-D3(BJ)": -1.17, "rev-vdW-DF2": -0.97, "RPBE": -0.73, "ωB97M-V": -1.07}, {"member": "HfF₄(100)", "note": "[Hf with 2 Br] + SiBr₄ → [Hf with 3 Br] + SiFBr₃. With 3 Br, a ligand is mainly bonded to a neighbouring Hf atom. By a learned potential, the surface with 3 Br on its Hf atom and 3 F fewer is metastable by about 0.6 eV.", "HSE06-D3(BJ)": 0.1, "rev-vdW-DF2": 0.19, "ωB97M-V": 0.1}, {"member": "HfF₄(100) with one added HfF₄ unit", "note": "[Hf with 2 Br] + SiBr₄ → [Hf with 3 Br] + SiFBr₃. It starts from a rebuilt surface, 0.09 eV below the prepared one in r²SCAN+rVV10, in which the Hf atom has 6 F as neighbours. HSE06-D3(BJ), rev-vdW-DF2 and above all RPBE put the prepared surface below the rebuilt one, which shifts their values wherever only one side is rebuilt.", "r²SCAN+rVV10": -0.25, "HSE06-D3(BJ)": -0.25, "RPBE": -0.05, "ωB97M-V": -0.25}, {"member": "InF₃(01-12)", "note": "[In with 2 Br] + SiBr₄ → [In with 3 Br] + SiFBr₃. With 3 Br, 1 Br lies under the surface, and no way there was calculated. So that state's energy isn't that of binding on top. By a learned potential, the surface with 3 Br on its In atom and 3 F fewer is metastable by about 0.5 eV.", "r²SCAN+rVV10": -0.52, "HSE06-D3(BJ)": -0.57, "rev-vdW-DF2": -0.51, "RPBE": -0.28, "ωB97M-V": -0.56}, {"member": "LaF₃(0001)", "note": "[La with 2 Br] + SiBr₄ → [La with 3 Br] + SiFBr₃.", "r²SCAN+rVV10": -0.72, "HSE06-D3(BJ)": -0.78, "rev-vdW-DF2": -0.57, "RPBE": -0.3, "ωB97M-V": -0.76}, {"member": "ScF₃(100) at its fivefold site", "note": "[Sc with 2 Br] + SiBr₄ → [Sc with 3 Br] + SiFBr₃. By a learned potential, the surface with 3 Br on its Sc atom and 3 F fewer is metastable by about 0.6 eV. Its own record lists a doubt.", "r²SCAN+rVV10": 0.03, "rev-vdW-DF2": 0.24, "ωB97M-V": 0.03}, {"member": "ScF₃(100) at its sixfold site", "note": "[Sc with 2 Br] + SiBr₄ → [Sc with 3 Br] + SiFBr₃. By a learned potential, the surface with 3 Br on its Sc atom and 3 F fewer is metastable by about 0.7 eV. Its own record lists a doubt.", "r²SCAN+rVV10": 0.1, "HSE06-D3(BJ)": 0.27, "rev-vdW-DF2": 0.34, "RPBE": 0.83, "ωB97M-V": 0.13}, {"member": "SnF₄(001)", "note": "[Sn with 2 Br] + SiBr₄ → [Sn with 3 Br] + SiFBr₃. By a learned potential, the surface with 2 Br on its Sn atom and 2 F fewer is metastable by about 0.9 eV.", "r²SCAN+rVV10": -0.19, "HSE06-D3(BJ)": -0.29, "rev-vdW-DF2": -0.42, "RPBE": -0.58, "ωB97M-V": -0.14}, {"member": "YF₃(010)", "note": "[Y with 2 Br] + SiBr₄ → [Y with 3 Br] + SiFBr₃. With 2 Br, a ligand is mainly bonded to a neighbouring Y atom. With 3 Br, a ligand is mainly bonded to a neighbouring Y atom.", "HSE06-D3(BJ)": -0.46, "rev-vdW-DF2": -0.29, "RPBE": -0.04}, {"member": "amorphous AlF₃", "note": "[Al with 2 Br] + SiBr₄ → [Al with 3 Br] + SiFBr₃. By a learned potential, the surface with 3 Br on its Al atom and 3 F fewer is metastable by about 0.8 eV. Its own record lists a doubt.", "r²SCAN+rVV10": 0.63, "HSE06-D3(BJ)": 0.54, "rev-vdW-DF2": 0.64, "RPBE": 0.81, "ωB97M-V": 0.57}, {"member": "amorphous AlOF", "note": "No reliable value was found."}, {"member": "amorphous Al₂O₃ with 7.2 F per nm²", "note": "[Al with 2 Br] + SiBr₄ → [Al with 3 Br] + SiFBr₃. With 3 Br, the Al atom has moved 2.4 Å from its site. By DFT, the surface with 3 Br on its Al atom and 3 F fewer is metastable by about 0.6 eV. The whole face can rebuild to a lower form. Its own record lists a doubt.", "r²SCAN+rVV10": 0.35, "HSE06-D3(BJ)": 0.33, "rev-vdW-DF2": 0.35, "RPBE": 0.46, "ωB97M-V": 0.23}, {"member": "amorphous HfF₄", "note": "[Hf with 2 Br] + SiBr₄ → [Hf with 3 Br] + SiFBr₃. By a learned potential, the surface with 3 Br on its Hf atom and 3 F fewer is metastable by about 0.3 eV. Its own record lists a doubt.", "r²SCAN+rVV10": -0.09, "rev-vdW-DF2": -0.03, "ωB97M-V": -0.09}, {"member": "amorphous HfOF₂", "note": "[Hf with 2 Br] + SiBr₄ → [Hf with 3 Br] + SiFBr₃. It starts from a rebuilt surface, 0.24 eV below the prepared one in r²SCAN+rVV10, in which the Hf atom has moved 2.1 Å and has 6 F and 1 O as neighbours. With 2 Br, 1 of the surface's own F has gone to a new site, and that state's energy includes this, on which the methods can differ much. With 3 Br, 1 of the surface's own F has gone to a new site, and that state's energy includes this, on which the methods can differ much. By a learned potential, the surface with 3 Br on its Hf atom and 3 F fewer is metastable by about 0.2 eV. Its own record lists a doubt.", "r²SCAN+rVV10": -0.16, "HSE06-D3(BJ)": -0.16, "rev-vdW-DF2": -0.04, "RPBE": 0.33, "ωB97M-V": -0.18}, {"member": "amorphous HfO₂ with 6.7 F per nm²", "note": "[Hf with 2 Br] + SiBr₄ → [Hf with 3 Br] + SiFBr₃. It starts from a rebuilt surface, 0.21 eV below the prepared one in r²SCAN+rVV10, in which the Hf atom has 5 F and 1 O as neighbours. An O and an F beside that atom have traded sites. By a learned potential, the surface with 3 Br on its Hf atom and 3 F fewer is metastable by about 0.2 eV. The whole face can rebuild to a lower form. Its own record lists a doubt.", "r²SCAN+rVV10": -0.28, "HSE06-D3(BJ)": -0.3, "rev-vdW-DF2": -0.2, "RPBE": -0.14, "ωB97M-V": -0.3}, {"member": "amorphous ZrF₄", "note": "[Zr with 2 Br] + SiBr₄ → [Zr with 3 Br] + SiFBr₃. With 3 Br, the Zr atom has moved 2.6 Å from its site. By a learned potential, the surface with 3 Br on its Zr atom and 3 F fewer is metastable by about 0.3 eV. Its own record lists a doubt.", "r²SCAN+rVV10": 0.04, "HSE06-D3(BJ)": 0.02, "rev-vdW-DF2": 0.05, "RPBE": 0.01, "ωB97M-V": 0.12}, {"member": "fluorinated bixbyite In₂O₃(111), with 3.4 F per nm²", "note": "[In with 2 Br] + SiBr₄ → [In with 3 Br] + SiFBr₃. By a learned potential, the surface with 3 Br on its In atom and 3 F fewer is metastable by about 0.8 eV.", "r²SCAN+rVV10": -0.94, "HSE06-D3(BJ)": -1.08, "rev-vdW-DF2": -0.86, "RPBE": -0.6, "ωB97M-V": -0.98}, {"member": "fluorinated monoclinic HfO₂(-111), with 18.3 F per nm²", "note": "[Hf with 2 Br] + SiBr₄ → [Hf with 3 Br] + SiFBr₃. It starts from a rebuilt surface, 1.19 eV below the prepared one in r²SCAN+rVV10, in which the Hf atom has already come out onto the surface, 6.3 Å from its site, and has 6 F as neighbours. An O and an F have also traded sites 8 Å from that atom, which gives 0.2 eV of that gain. The whole face can rebuild to a lower form. Its own record lists a doubt.", "r²SCAN+rVV10": -0.27, "HSE06-D3(BJ)": -0.28, "rev-vdW-DF2": -0.19, "RPBE": -0.08, "ωB97M-V": -0.27}, {"member": "fluorinated monoclinic ZrO₂(-111), with 18.0 F per nm²", "note": "[Zr with 2 Br] + SiBr₄ → [Zr with 3 Br] + SiFBr₃. It starts from a rebuilt surface, 0.85 eV below the prepared one in r²SCAN+rVV10, in which the Zr atom has already come out onto the surface, 6.4 Å from its site, and has 6 F as neighbours. An O and an F have also traded sites 8 Å from that atom, which gives 0.2 eV of that gain. The whole face can rebuild to a lower form. Its own record lists a doubt.", "r²SCAN+rVV10": -0.3, "HSE06-D3(BJ)": -0.3, "rev-vdW-DF2": -0.22, "ωB97M-V": -0.26}, {"member": "fluorinated rutile SnO₂(110), with 9.3 F per nm²", "note": "One of its states wasn't found as a sound minimum, though it may have one."}, {"member": "fluorinated α-Al₂O₃(0001), with 10.2 F per nm²", "note": "[Al with 2 Br] + SiBr₄ → [Al with 3 Br] + SiFBr₃. It starts from a rebuilt surface, 0.97 eV below the prepared one in r²SCAN+rVV10, in which the Al atom has moved 5.5 Å and has 3 F and 3 O as neighbours. With 3 Br, 1 of the surface's own F has gone to a new site, and that state's energy includes this, on which the methods can differ much. With 3 Br, a ligand is mainly bonded to a neighbouring Al atom. By a learned potential, the surface with 3 Br on its Al atom and 3 F fewer is metastable by about 0.3 eV. Its own record lists a doubt.", "r²SCAN+rVV10": 0.16, "HSE06-D3(BJ)": 0.04, "rev-vdW-DF2": 0.16, "RPBE": 0.23, "ωB97M-V": 0.09}, {"member": "fluorinated α-Al₂O₃(0001), with 15.3 F per nm²", "note": "[Al with 2 Br] + SiBr₄ → [Al with 3 Br] + SiFBr₃. With 2 Br, 1 of the surface's own O has changed site. That state's energy includes this, on which the methods can differ much. With 2 Br, the Al atom has moved 2.7 Å from its site, and is already partly removed. With 3 Br, 1 of the surface's own O has changed site. That state's energy includes this, on which the methods can differ much. With 3 Br, the Al atom has moved 3.6 Å from its site, and is already partly removed. By a learned potential, the surface with 2 Br on its Al atom and 2 F fewer is metastable by about 0.3 eV. Its own record lists a doubt.", "r²SCAN+rVV10": 0.68, "HSE06-D3(BJ)": 0.54, "rev-vdW-DF2": 0.6, "RPBE": 0.4, "ωB97M-V": 0.63}, {"member": "fluorinated β-Ga₂O₃(010), with 11.6 F per nm²", "note": "[Ga with 2 Br] + SiBr₄ → [Ga with 3 Br] + SiFBr₃. With 3 Br, the Ga atom has moved 5.2 Å from its site, and is already partly removed. By a learned potential, the surface with 3 Br on its Ga atom and 3 F fewer is metastable by about 0.8 eV. The whole face can rebuild to a lower form.", "r²SCAN+rVV10": -0.16, "HSE06-D3(BJ)": -0.4, "rev-vdW-DF2": -0.4, "RPBE": -0.89, "ωB97M-V": -0.2}, {"member": "α-AlF₃(01-12) at its fivefold site", "note": "[Al with 2 Br] + SiBr₄ → [Al with 3 Br] + SiFBr₃. With 3 Br, the Al atom has moved 2.8 Å from its site, and is already partly removed. By a learned potential, the surface with 3 Br on its Al atom and 3 F fewer is metastable by about 1.9 eV.", "r²SCAN+rVV10": 1.37, "HSE06-D3(BJ)": 1.09, "rev-vdW-DF2": 1.06, "RPBE": 0.25, "ωB97M-V": 1.29}, {"member": "α-AlF₃(01-12) at its sixfold site", "note": "[Al with 2 Br] + SiBr₄ → [Al with 3 Br] + SiFBr₃. With 3 Br, 1 Br lies under the surface, and no way there was calculated. So that state's energy isn't that of binding on top. By a learned potential, the surface with 3 Br on its Al atom and 3 F fewer is metastable by about 1.5 eV.", "r²SCAN+rVV10": 1.35, "HSE06-D3(BJ)": 1.13, "rev-vdW-DF2": 1.2, "RPBE": 1.06, "ωB97M-V": 1.21}, {"member": "α-AlF₃(01-12) with one added AlF₃ unit", "note": "[Al with 2 Br] + SiBr₄ → [Al with 3 Br] + SiFBr₃. With 2 Br, the Al atom has moved 3.3 Å from its site. With 3 Br, the Al atom has moved 3.1 Å from its site. By a learned potential, the surface with 2 Br on its Al atom and 2 F fewer is metastable by about 0.3 eV.", "r²SCAN+rVV10": -0.02, "HSE06-D3(BJ)": -0.1, "rev-vdW-DF2": 0.01, "RPBE": 0.1, "ωB97M-V": -0.06}, {"member": "α-AlF₃(11-20)", "note": "[Al with 2 Br] + SiBr₄ → [Al with 3 Br] + SiFBr₃. With 2 Br, a ligand is mainly bonded to a neighbouring Al atom. With 3 Br, a ligand is mainly bonded to a neighbouring Al atom. By a learned potential, the surface with 3 Br on its Al atom and 3 F fewer is metastable by about 0.9 eV.", "r²SCAN+rVV10": 0.1, "HSE06-D3(BJ)": 0.03, "rev-vdW-DF2": 0.15, "RPBE": 0.31, "ωB97M-V": 0.04}, {"member": "β-ZrF₄(-111)", "note": "[Zr with 2 Br] + SiBr₄ → [Zr with 3 Br] + SiFBr₃.", "r²SCAN+rVV10": -0.06, "HSE06-D3(BJ)": -0.1, "rev-vdW-DF2": 0.01, "RPBE": 0.21, "ωB97M-V": -0.05}, {"member": "β-ZrF₄(100)", "note": "[Zr with 2 Br] + SiBr₄ → [Zr with 3 Br] + SiFBr₃. By a learned potential, the surface with 3 Br on its Zr atom and 3 F fewer is metastable by about 0.6 eV.", "r²SCAN+rVV10": 0.09, "HSE06-D3(BJ)": 0.08, "rev-vdW-DF2": 0.18, "RPBE": 0.45, "ωB97M-V": 0.1}, {"member": "β-ZrF₄(100) with one added ZrF₄ unit", "note": "[Zr with 2 Br] + SiBr₄ → [Zr with 3 Br] + SiFBr₃. It starts from a rebuilt surface, 0.06 eV below the prepared one in r²SCAN+rVV10, in which the Zr atom has 6 F as neighbours. HSE06-D3(BJ), rev-vdW-DF2 and above all RPBE put the prepared surface below the rebuilt one, which shifts their values wherever only one side is rebuilt. With 2 Br, 1 of the surface's own F has gone to a new site, and that state's energy includes this, on which the methods can differ much. By a learned potential, the surface with 3 Br on its Zr atom and 3 F fewer is metastable by about 0.2 eV.", "r²SCAN+rVV10": -0.18, "HSE06-D3(BJ)": -0.34, "rev-vdW-DF2": -0.24, "RPBE": -0.52, "ωB97M-V": -0.14}]}, {"quantity": "the energy of the whole removal from this site by that reagent, in eV", "methods_and_checks": ["A model of a step in thermal atomic layer etching. Materials and reagents are varied systematically, so this pair needn't be a known or workable etch. Each value is the energy of its equation's right side less the left, so a large positive one is a very unfavourable step. What isn't in square brackets is a gas. Each gas is the one written molecule, though some would condense or form dimers, as those of Al and Ga do strongly. Plane-wave PAW DFT, with no zero-point terms. Learned potentials proposed the structures, r²SCAN+rVV10 converged them, and any other method is a single point on those. RPBE has no dispersion term, so can put a state that dispersion binds, as it does a large adsorbed molecule, far too high. This sort missed our check against the temperatures at which chlorosilanes and TiCl₄ begin to etch fluoride powders, which tests only an order. Over 17 cases, the energy of an atom's whole removal from one flat face in r²SCAN+rVV10 put 28 of 38 like pairs (74%) in the measured order, where the mark was 75% and chance gives 50%. Those cases rest on seven slabs, and no other ligand or sort of surface was tested. With two or more ligands on the atom, one search alone can miss a far lower form. "], "members": [{"member": "GaF₃(01-12) at its fivefold site", "note": "[surface] + 3 SiBr₄ → [vacancy] + GaBr₃ + 3 SiFBr₃. In r²SCAN+rVV10 the vacancy can heal by 1.1 eV.", "r²SCAN+rVV10": 1.55, "HSE06-D3(BJ)": 1.2, "rev-vdW-DF2": 0.76, "RPBE": -0.6, "ωB97M-V": 1.35}, {"member": "GaF₃(01-12) at its sixfold site", "note": "[surface] + 3 SiBr₄ → [vacancy] + GaBr₃ + 3 SiFBr₃. In r²SCAN+rVV10 the vacancy can heal by 1.0 eV.", "r²SCAN+rVV10": 1.46, "HSE06-D3(BJ)": 1.08, "rev-vdW-DF2": 0.65, "RPBE": -0.82, "ωB97M-V": 1.19}, {"member": "GaF₃(01-12) with one added GaF₃ unit", "note": "[surface] + 3 SiBr₄ → [vacancy] + GaBr₃ + 3 SiFBr₃.", "r²SCAN+rVV10": -0.21, "HSE06-D3(BJ)": -0.54, "rev-vdW-DF2": -0.81, "RPBE": -1.94, "ωB97M-V": -0.39}, {"member": "HfF₄(100)", "note": "[surface] + 3 SiBr₄ → [vacancy] + HfFBr₃ + 3 SiFBr₃.", "r²SCAN+rVV10": 2.56, "HSE06-D3(BJ)": 2.33, "rev-vdW-DF2": 1.91, "RPBE": 0.12, "ωB97M-V": 2.65}, {"member": "HfF₄(100) with one added HfF₄ unit", "note": "[surface] + 3 SiBr₄ → [vacancy] + HfFBr₃ + 3 SiFBr₃. It starts from a rebuilt surface, 0.09 eV below the prepared one in r²SCAN+rVV10, in which the Hf atom has 6 F as neighbours. HSE06-D3(BJ), rev-vdW-DF2 and above all RPBE put the prepared surface below the rebuilt one, which shifts their values wherever only one side is rebuilt.", "r²SCAN+rVV10": 1.12, "ωB97M-V": 1.23}, {"member": "InF₃(01-12)", "note": "[surface] + 3 SiBr₄ → [vacancy] + InBr₃ + 3 SiFBr₃.", "HSE06-D3(BJ)": 0.39, "rev-vdW-DF2": 0.01, "RPBE": -1.19, "ωB97M-V": 0.51}, {"member": "LaF₃(0001)", "note": "[surface] + 3 SiBr₄ → [vacancy] + LaBr₃ + 3 SiFBr₃.", "r²SCAN+rVV10": 4.62, "HSE06-D3(BJ)": 4.39, "rev-vdW-DF2": 4.11, "RPBE": 1.87, "ωB97M-V": 4.87}, {"member": "ScF₃(100) at its fivefold site", "note": "[surface] + 3 SiBr₄ → [vacancy] + ScBr₃ + 3 SiFBr₃. In r²SCAN+rVV10 the vacancy can heal by 0.5 eV. Its own record lists a doubt.", "r²SCAN+rVV10": 3.68, "HSE06-D3(BJ)": 4.41, "rev-vdW-DF2": 3.81, "RPBE": 3.64, "ωB97M-V": 3.83}, {"member": "ScF₃(100) at its sixfold site", "note": "[surface] + 3 SiBr₄ → [vacancy] + ScBr₃ + 3 SiFBr₃. Its own record lists a doubt.", "r²SCAN+rVV10": 3.21, "HSE06-D3(BJ)": 3.95, "rev-vdW-DF2": 3.37, "RPBE": 3.27, "ωB97M-V": 3.34}, {"member": "SnF₄(001)", "note": "[surface] + 3 SiBr₄ → [vacancy] + SnFBr₃ + 3 SiFBr₃.", "r²SCAN+rVV10": 1.24, "HSE06-D3(BJ)": 0.83, "rev-vdW-DF2": 0.15, "RPBE": -1.51, "ωB97M-V": 0.96}, {"member": "YF₃(010)", "note": "[surface] + 3 SiBr₄ → [vacancy] + YBr₃ + 3 SiFBr₃.", "r²SCAN+rVV10": 4.89, "HSE06-D3(BJ)": 4.52, "rev-vdW-DF2": 4.37, "RPBE": 2.31, "ωB97M-V": 5.04}, {"member": "amorphous AlF₃", "note": "[surface] + 3 SiBr₄ → [vacancy] + AlBr₃ + 3 SiFBr₃. Its own record lists a doubt.", "r²SCAN+rVV10": 3.41, "HSE06-D3(BJ)": 3.11, "rev-vdW-DF2": 2.98, "RPBE": 1.65, "ωB97M-V": 3.25}, {"member": "amorphous AlOF", "note": "[surface] + 3 SiBr₄ → [vacancy] + AlBr₃ + 3 SiFBr₃. It starts from a rebuilt surface, 0.21 eV below the prepared one in r²SCAN+rVV10, in which the Al atom has 4 F and 2 O as neighbours. An O and an F have also traded sites about 5 Å from that atom, which gives 0.05 eV of that gain. Around the vacancy, 1 of the surface's own O has changed site. That state's energy includes this, on which the methods can differ much. In r²SCAN+rVV10 the vacancy can heal by 0.8 eV. Its own record lists a doubt.", "r²SCAN+rVV10": 4.59, "HSE06-D3(BJ)": 4.41, "rev-vdW-DF2": 3.88, "RPBE": 2.01, "ωB97M-V": 4.46}, {"member": "amorphous Al₂O₃ with 7.2 F per nm²", "note": "[surface] + 3 SiBr₄ → [vacancy] + AlBr₃ + 3 SiFBr₃. The whole face can rebuild to a lower form. Its own record lists a doubt.", "r²SCAN+rVV10": 2.34, "HSE06-D3(BJ)": 2.39, "rev-vdW-DF2": 2.05, "RPBE": 0.97, "ωB97M-V": 2.21}, {"member": "amorphous HfF₄", "note": "[surface] + 3 SiBr₄ → [vacancy] + HfFBr₃ + 3 SiFBr₃. Its own record lists a doubt.", "r²SCAN+rVV10": 1.91, "HSE06-D3(BJ)": 1.83, "rev-vdW-DF2": 1.45, "RPBE": 0.03, "ωB97M-V": 2.02}, {"member": "amorphous HfOF₂", "note": "[surface] + 3 SiBr₄ → [vacancy] + HfFBr₃ + 3 SiFBr₃. It starts from a rebuilt surface, 0.24 eV below the prepared one in r²SCAN+rVV10, in which the Hf atom has moved 2.1 Å and has 6 F and 1 O as neighbours. Its own record lists a doubt.", "r²SCAN+rVV10": 2.1, "HSE06-D3(BJ)": 1.75, "ωB97M-V": 2.25}, {"member": "amorphous HfO₂ with 6.7 F per nm²", "note": "[surface] + 3 SiBr₄ → [vacancy] + HfFBr₃ + 3 SiFBr₃. It starts from a rebuilt surface, 0.21 eV below the prepared one in r²SCAN+rVV10, in which the Hf atom has 5 F and 1 O as neighbours. An O and an F beside that atom have traded sites. Around the vacancy, 1 of the surface's own O has changed site. That state's energy includes this, on which the methods can differ much. The whole face can rebuild to a lower form. Its own record lists a doubt.", "r²SCAN+rVV10": 3.44, "HSE06-D3(BJ)": 3.37, "rev-vdW-DF2": 2.85, "RPBE": 1.28, "ωB97M-V": 3.62}, {"member": "amorphous ZrF₄", "note": "[surface] + 3 SiBr₄ → [vacancy] + ZrFBr₃ + 3 SiFBr₃. Its own record lists a doubt.", "r²SCAN+rVV10": 1.86, "HSE06-D3(BJ)": 1.85, "rev-vdW-DF2": 1.61, "ωB97M-V": 2.01}, {"member": "fluorinated bixbyite In₂O₃(111), with 3.4 F per nm²", "note": "[surface] + 3 SiBr₄ → [vacancy] + InBr₃ + 3 SiFBr₃.", "r²SCAN+rVV10": 2.5, "HSE06-D3(BJ)": 2.15, "rev-vdW-DF2": 1.7, "RPBE": 0.19, "ωB97M-V": 2.52}, {"member": "fluorinated monoclinic HfO₂(-111), with 18.3 F per nm²", "note": "[surface] + 3 SiBr₄ → [vacancy] + HfFBr₃ + 3 SiFBr₃. It starts from a rebuilt surface, 1.19 eV below the prepared one in r²SCAN+rVV10, in which the Hf atom has already come out onto the surface, 6.3 Å from its site, and has 6 F as neighbours. An O and an F have also traded sites 8 Å from that atom, which gives 0.2 eV of that gain. The whole face can rebuild to a lower form. Its own record lists a doubt.", "r²SCAN+rVV10": 1.69, "HSE06-D3(BJ)": 1.69, "rev-vdW-DF2": 1.41, "RPBE": 0.34, "ωB97M-V": 1.83}, {"member": "fluorinated monoclinic ZrO₂(-111), with 18.0 F per nm²", "note": "[surface] + 3 SiBr₄ → [vacancy] + ZrFBr₃ + 3 SiFBr₃. It starts from a rebuilt surface, 0.85 eV below the prepared one in r²SCAN+rVV10, in which the Zr atom has already come out onto the surface, 6.4 Å from its site, and has 6 F as neighbours. An O and an F have also traded sites 8 Å from that atom, which gives 0.2 eV of that gain. The whole face can rebuild to a lower form. Its own record lists a doubt.", "HSE06-D3(BJ)": 1.59, "rev-vdW-DF2": 1.31, "RPBE": 0.22, "ωB97M-V": 1.74}, {"member": "fluorinated rutile SnO₂(110), with 9.3 F per nm²", "note": "[surface] + 3 SiBr₄ → [vacancy] + SnFBr₃ + 3 SiFBr₃. Its own record lists a doubt.", "r²SCAN+rVV10": 2.63, "HSE06-D3(BJ)": 2.53, "rev-vdW-DF2": 1.56, "RPBE": -0.31, "ωB97M-V": 2.65}, {"member": "fluorinated α-Al₂O₃(0001), with 10.2 F per nm²", "note": "[surface] + 3 SiBr₄ → [vacancy] + AlBr₃ + 3 SiFBr₃. It starts from a rebuilt surface, 0.97 eV below the prepared one in r²SCAN+rVV10, in which the Al atom has moved 5.5 Å and has 3 F and 3 O as neighbours. Its own record lists a doubt.", "r²SCAN+rVV10": 3.48, "HSE06-D3(BJ)": 3.46, "rev-vdW-DF2": 3.18, "RPBE": 2.08, "ωB97M-V": 3.35}, {"member": "fluorinated α-Al₂O₃(0001), with 15.3 F per nm²", "note": "[surface] + 3 SiBr₄ → [vacancy] + AlBr₃ + 3 SiFBr₃. Its own record lists a doubt.", "r²SCAN+rVV10": 3.88, "HSE06-D3(BJ)": 3.78, "rev-vdW-DF2": 3.3, "RPBE": 1.67, "ωB97M-V": 3.72}, {"member": "fluorinated β-Ga₂O₃(010), with 11.6 F per nm²", "note": "[surface] + 3 SiBr₄ → [vacancy] + GaBr₃ + 3 SiFBr₃. In r²SCAN+rVV10 the vacancy can heal by 1.2 eV. The whole face can rebuild to a lower form.", "r²SCAN+rVV10": 1.76, "HSE06-D3(BJ)": 1.32, "rev-vdW-DF2": 1.01, "ωB97M-V": 1.71}, {"member": "α-AlF₃(01-12) at its fivefold site", "note": "[surface] + 3 SiBr₄ → [vacancy] + AlBr₃ + 3 SiFBr₃. In r²SCAN+rVV10 the vacancy can heal by 0.7 eV.", "r²SCAN+rVV10": 4.72, "HSE06-D3(BJ)": 4.41, "rev-vdW-DF2": 4.05, "RPBE": 2.46, "ωB97M-V": 4.51}, {"member": "α-AlF₃(01-12) at its sixfold site", "note": "[surface] + 3 SiBr₄ → [vacancy] + AlBr₃ + 3 SiFBr₃. In r²SCAN+rVV10 the vacancy can heal by 0.8 eV.", "r²SCAN+rVV10": 4.78, "HSE06-D3(BJ)": 4.48, "rev-vdW-DF2": 4.1, "RPBE": 2.54, "ωB97M-V": 4.57}, {"member": "α-AlF₃(01-12) with one added AlF₃ unit", "note": "[surface] + 3 SiBr₄ → [vacancy] + AlBr₃ + 3 SiFBr₃.", "r²SCAN+rVV10": 2.53, "HSE06-D3(BJ)": 2.37, "rev-vdW-DF2": 2.14, "RPBE": 1.04, "ωB97M-V": 2.37}, {"member": "α-AlF₃(11-20)", "note": "[surface] + 3 SiBr₄ → [vacancy] + AlBr₃ + 3 SiFBr₃. In r²SCAN+rVV10 the vacancy can heal by 0.9 eV.", "r²SCAN+rVV10": 3.3, "HSE06-D3(BJ)": 3.08, "rev-vdW-DF2": 2.81, "RPBE": 1.46, "ωB97M-V": 3.11}, {"member": "β-ZrF₄(-111)", "note": "[surface] + 3 SiBr₄ → [vacancy] + ZrFBr₃ + 3 SiFBr₃.", "r²SCAN+rVV10": 1.63, "rev-vdW-DF2": 1.24, "RPBE": -0.14, "ωB97M-V": 1.78}, {"member": "β-ZrF₄(100)", "note": "[surface] + 3 SiBr₄ → [vacancy] + ZrFBr₃ + 3 SiFBr₃.", "r²SCAN+rVV10": 2.33, "HSE06-D3(BJ)": 2.22, "rev-vdW-DF2": 1.78, "RPBE": -0.02, "ωB97M-V": 2.53}, {"member": "β-ZrF₄(100) with one added ZrF₄ unit", "note": "[surface] + 3 SiBr₄ → [vacancy] + ZrFBr₃ + 3 SiFBr₃. It starts from a rebuilt surface, 0.06 eV below the prepared one in r²SCAN+rVV10, in which the Zr atom has 6 F as neighbours. HSE06-D3(BJ), rev-vdW-DF2 and above all RPBE put the prepared surface below the rebuilt one, which shifts their values wherever only one side is rebuilt.", "r²SCAN+rVV10": 0.98, "ωB97M-V": 1.15}]}]}